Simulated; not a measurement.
{"formula": "Ni2TiGa", "space_group": "Fm-3m", "property": "an error bar on a formation energy", "method": {"name": "BEEF-vdW's ensemble, starting from the crystal as relaxed in r²SCAN", "program": "VASP 6.6.1", "settings": {"compare": "elements"}, "run_in": "BEEF-vdW", "as_run": ["Energies in BEEF-vdW, by VASP. Each spread is one standard deviation over its ensemble of functionals, with the structures and densities held.", "The crystal was relaxed again in BEEF-vdW, without spin, as its ground state had no moments, and its volume grew by 4.5%."], "by_quantity": ["formation energy: BEEF-vdW, with its ensemble's spread"], "in_general": "The crystal, its elements and competing phases are relaxed in BEEF-vdW, a trained functional with an ensemble of variants (Wellendorff et al., 2012). Of our 124 nonmagnetic compounds, 65% had a measured enthalpy within one spread. BEEF-vdW's formation enthalpies were 0.18 eV per atom too shallow for insulators, 0.12 for carbides, nitrides and borides, and about right for intermetallics. The spread misses errors that all variants share, as in NiO. VASP gives the energies, their parts, forces and stresses, and ASE makes the ensemble's members from the parts. Our own scripts step the structures to their minima, take differences between phases, and work out the members' spread and shares."}, "notes": ["Energies in BEEF-vdW, by VASP. Each spread is one standard deviation over its ensemble of functionals, with the structures and densities held.", "It wasn't set against any competing phase."], "values": {"formation_energy_in_BEEF-vdW_in_eV_per_atom": -0.522, "spread_of_the_formation_energy_over_BEEF-vdW's_ensemble_in_eV_per_atom": 0.055}, "structure": {"cell": {"a": 5.833}, "sites": [["Ni", "8c", 0.25, 0.25, 0.25], ["Ti", "4a", 0, 0, 0], ["Ga", "4b", 0.5, 0.5, 0.5]], "relaxed_in": "r²SCAN", "starting_structure": "a measured one from the Crystallography Open Database"}, "notes_on_the_results": {"notes": ["The crystal was relaxed again in BEEF-vdW, without spin, as its ground state had no moments, and its volume grew by 4.5%.", "Formation energy: −0.522 eV per atom, with a spread of 0.055, from ferromagnetic fcc Ni (space group Fm-3m), hcp Ti (space group P6_3/mmc) and α-Ga (space group Cmce)."], "on_the_method": {"uncertainty_of_the_calculation": {"formation energy": "0.05 eV per atom"}}}, "run_times": {"this_calculation": ["VASP, BEEF-vdW single point (4 atoms, 5×5×5 k-mesh, light settings): 13 s on 16 vCPUs (Intel Xeon).", "The learned potential PET-OMat, finite-difference Hessian to precondition DFT's relaxation, 2 runs (4 atoms): 7 to 8 s each on 4 vCPUs (Intel Xeon).", "VASP, BEEF-vdW relaxation, 2 runs (4 atoms): 56 s (7×7×7 k-mesh, 4 steps) and 3.0 min (13×13×13 k-mesh, 3 steps) on 16 vCPUs.", "VASP, BEEF-vdW single point with its error ensemble, 4 runs: from 30 s (2 atoms, 3,888 k-points) to 2.6 min (4 atoms, 1,440 k-points) on 16 vCPUs, summing to 4.5 min.", "Together these used 2.3 vCPU-hours."]}}